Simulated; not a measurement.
{"formula": "BaAgCoF6", "space_group": "P1", "property": "orbital make-up of the electronic states", "method": {"name": "r²SCAN+U (U = 2.3 eV on Co), with Löwdin's projections of the states", "program": "our DFT code", "known_error": "In our tests on eleven compounds of Cr to Ni, VASP's U, which acts on other orbitals than our DFT code's, gave the d states 1 to 9 points more of the valence edge, in one made the lowest empty state another band's, and moved the d states' centre up by up to 0.4 eV and the anion's p down by up to 0.6 in the five where those were compared, while another choice of orbitals often changes a share by 10 to 60% of itself."}, "notes": ["Our DFT code projects the states on free atoms' orbitals, made orthogonal by Löwdin's method, and our own script averages over energy, so counts and shares are approximate.", "A shell's centre is the mean energy of the middle 80% of its filled states, over all its element's atoms, and its marks are the means around their 10% and 90% points. Its count includes its share of the bonds, so a formally empty shell has one too.", "What a shell has below the lowest energy that is counted, as in the 2s bands of N, O and F, is left out, so its count can be short.", "Energies are from the valence-band top, and states are counted down to −12 eV, or −17 for Ba 5p. A shell may have gaps between its marks, so its centre is a mean and needn't be a level. Weight in a distant band can pull a mark far out, and the centre too.", "The U lowers the filled states of the shell that it acts on and raises the empty ones, so these figures depend on its size.", "The shares of the highest filled and the lowest empty state are means over any states that are degenerate with them. Those within 0.3 eV can differ, since a flatter band nearby can outweigh that state.", "The rest of the states lies in shells that aren't named, such as most elements' outer s, or in no orbital, as between the atoms. Most metals' empty p shells aren't projected on, so their neighbours' counts and shares take in part of that weight.", "The empty d shell of Ba is projected on for the shares, and not for the counts.", "The d shell of Ba is wide enough to take in part of the neighbours' states, so its weight in the filled states can be too high.", "These states are calculated without spin–orbit coupling, which would split Ba 5p.", "The remaining notes are on the crystal's structure and ground state.", "In our tests on five chlorides and bromides, the gap in r²SCAN with a U was up to 1.5 eV too narrow. We have tested no fluoride, whose gap may be several eV too narrow.", "r²SCAN+U can choose the wrong magnetic order, or give one to a crystal that really has none.", "With a U, an order of the d orbitals can distort a crystal far more than it really does."], "caution": "The crystal's structure or ground state is in some doubt; see the notes after the results.", "structure": {"cell": {"a": 4.513, "b": 5.594, "c": 5.594, "alpha": 61.21, "beta": 89.8, "gamma": 89.51}, "sites": [["Ag", "1a", 0, 0, 0], ["Ba", "1a", 0.53, 0.6694, 0.6748], ["Co", "1a", 0.2258, 0.3326, 0.3377], ["F", "1a", 0.0101, 0.9944, 0.545], ["F", "1a", 0.0118, 0.4475, 0.9959], ["F", "1a", 0.4558, 0.6684, 0.1509], ["F", "1a", 0.4593, 0.1963, 0.6709], ["F", "1a", 0.4742, 0.1533, 0.2071], ["F", "1a", 0.9977, 0.5378, 0.4512]], "relaxed_in": "r²SCAN+U (U = 2.3 eV on Co)", "starting_structure": "a calculated one from the Alexandria database"}, "values": {"filled_shells": {"Ag 4d": {"electrons_per_atom": 10.0, "centre_eV": -0.36, "lower_mark_eV": -1.8, "upper_mark_eV": -0.1}, "Ba 5p": {"electrons_per_atom": 6.0, "centre_eV": -9.79, "lower_mark_eV": -9.9, "upper_mark_eV": -8.2}, "Co 3d": {"electrons_per_atom": 6.6, "centre_eV": -5.11, "lower_mark_eV": -7.1, "upper_mark_eV": -1.3}, "F 2p": {"electrons_per_atom": 5.7, "centre_eV": -2.95, "lower_mark_eV": -4.7, "upper_mark_eV": -1.5}}, "shares_within_0.3_eV_of_the_valence_band_top_percent": {"Ag 4d": 83, "F 2p": 16, "Co 3d": 1}, "shares_within_0.3_eV_of_the_conduction_band_bottom_percent": {"Co 3d": 88, "F 2p": 11, "the rest": 1}, "shares_of_the_highest_filled_state_percent": {"Ag 4d": 81, "F 2p": 19}, "shares_of_the_lowest_empty_state_percent": {"Co 3d": 89, "F 2p": 10, "the rest": 1}}, "ground_state": {"method": "r²SCAN+U", "program": "our DFT code", "energy_above_hull_meV_per_atom": 20, "magnetic_order": "antiferromagnetic"}, "notes_on_the_results": {"notes": ["The highest energy at which Ba 5p holds most of the states is −9.58 eV, and the next band begins 2.20 eV above that.", "The remaining notes are on the crystal's structure and ground state.", "The crystal's relaxation began in space group P312 with 9 atoms in the primitive cell, and didn't keep that symmetry.", "Against the structure on which the magnetic orders were first compared, the lowest one's relaxation strains the crystal by up to 1.3% and shifts atoms by up to 0.84 Å.", "The electrons with a U may settle in several states, and this is the lowest that a search found in this cell."]}, "run_times": {"this_property": ["Our DFT code, r²SCAN+U single point with density of states, 2 runs (18 atoms, 90 k-points, 720-point k-mesh for the density of states, spin-polarised): 3.7 to 3.8 min each on 16 vCPUs (AMD EPYC).", "Of these, the runs added for the analysis of the shells (methods run: r²SCAN+U) used 61 vCPU-minutes.", "Of these, the runs added for the analysis of the band edges (methods run: r²SCAN+U) used 59 vCPU-minutes.", "A calculation may also rest on runs that weren't added for it."]}}